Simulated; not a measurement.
{"formula": "Ba4AuAsI2", "space_group": "P2/m", "property": "magnetic ground state among collinear orders", "method": {"name": "r²SCAN+rVV10", "program": "dft", "known_error": "On metals with no moment on V to Ni or in an f shell in our tests, it told rightly whether a magnet has a net moment or is an antiferromagnet in 4 of 7, gave moments to 7 of 18 that have no magnetic order, and made weak magnets' moments several times too large. Its competing phases and elements may have used any of our builds. Put on one zero, their energies agreed within 0.13 meV per atom in nine of ten, but about one magnetic run in fifty ended in another state."}, "notes": ["The moments are spins alone, and a site's is that within a sphere whose radius is about 0.4 of its atom's shortest bond.", "A label such as Ba1 counts that element's sites, in the structure's order.", "The values leave out spin–orbit coupling.", "The ground state's two gaps alone don't show whether spin–orbit coupling has inverted the bands."], "caution": "Some of these results are doubtful; see the notes after them.", "structure": {"cell": {"a": 8.371, "b": 4.719, "c": 8.782, "beta": 108.45}, "sites": [["Ba", "2m", 0.2694, 0, 0.7874], ["Ba", "2n", 0.2348, 0.5, 0.2057], ["Au", "1a", 0, 0, 0], ["As", "1e", 0.5, 0.5, 0], ["I", "1f", 0, 0.5, 0.5], ["I", "1g", 0.5, 0, 0.5]], "relaxed_in": "r²SCAN+rVV10", "starting_structure": "a calculated one from the Alexandria database"}, "values": {"magnetic_order": "antiferromagnetic", "kind_of_order_is_decided_in_this_method": true, "net_moment_μB_per_formula_unit": 0.0, "site_moments_μB": {"Ba1": [0.06, -0.06], "Ba2": [0.11, -0.11], "Au": [0.14, -0.14], "As": [0.03, -0.03]}, "list_of_orders": [{"order": "the ground state's order (spins opposed in none of the Au–Au pairs at 4.71 Å, none at 8.37 Å and all at 8.79 Å)", "energy_meV_per_magnetic_atom": -12.3}, {"order": "spins opposed in none of the Au–Au pairs at 4.71 Å, all at 8.37 Å and all at 8.79 Å", "energy_meV_per_magnetic_atom": -6.7}, {"order": "parallel spins", "energy_meV_per_magnetic_atom": 0}, {"order": "spins opposed in none of the Au–Au pairs at 4.71 Å, all at 8.37 Å and none at 8.79 Å", "energy_meV_per_magnetic_atom": 2.2}, {"order": "spins opposed in all of the Au–Au pairs at 4.71 Å, all at 8.37 Å and none at 8.79 Å", "energy_meV_per_magnetic_atom": 32}]}, "ground_state": {"method": "r²SCAN+rVV10", "program": "dft", "energy_above_hull_meV_per_atom": 44}, "notes_on_the_results": {"notes": ["By their coarse meshes of k-points, the list's energies can be several meV off.", "Spins are parallel out to 8.37 Å, and opposed in all of the Au–Au pairs at 8.78 Å and in none at 9.44 Å. Each spin is spread over several atoms or lies between them. The spin density's absolute value adds up to 1.92 μB per formula unit, and the moments within atomic spheres, without their signs, to 0.51. The state that counts as parallel spins has a net moment of 1.83 μB per formula unit. DFT often gives a metal weak moments that the real one lacks, so this one's may not be real.", "This is the lowest state found from 21 collinear starts. The list's distances and energies, per Au, are from rougher runs with fewer k-points, on the structure relaxed from parallel spins. With the two compared states relaxed and with the full k-points, this state lies 11.0 meV per Au below parallel spins. Most of the moment lies outside the spheres of the atoms that count as magnetic, so these energies aren't couplings between those atoms' spins. The list leaves out the starts that lost their opposed spins, or that were compared only on other k-points, and some higher states. On the structure relaxed from parallel spins, this order lies 10.5 meV per Au below them with the full k-points, and 11.6 below them with a finer mesh."]}}